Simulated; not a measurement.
{"film": "amorphous In–Ga–Zn oxide (In:Ga:Zn = 3:2:1)", "defect": "an oxygen vacancy", "method": "Plane-wave PAW DFT in VASP 6.6.1, with the potentials In_d, Ga_d_GW, Zn, O and H, at 450 eV, in a periodic amorphous cell of about 72 metal atoms, made self-consistent at the one k-point (¼, ¼, ¼). Each run begins with a rough one in PBEsol, which in a charged cell gives a BRMIX warning, as it starts from neutral atoms. Every run is a single point at a structure that r²SCAN relaxed in our DFT code, in a cell that a learned potential had quenched. A defect's structure is a minimum from a search about one site. It needn't be the lowest there, nor its charge the stable one. The cell has one defect for about 100 O, and a uniform background cancels any charge. Its O are matched to the perfect film's by the least movement, which also names any vacant site, and a distance from the defect is from the nearest of that site and its H. r²SCAN and LAK are meta-GGAs, and HSE06 is a screened hybrid. A shift is a core electron's binding energy, as XPS sees it, less its element's mean in the perfect cell. An initial-state shift has no hole, and is that of the depth of r²SCAN's 1s level, for the metals too. A shift with the hole comes from the cost in total energy of taking an electron from one atom's O 1s, In 3d, Ga 2p or Zn 2p shell and out of the cell, while the valence electrons relax, without spin, and the atoms and the other core electrons are held. That cost less the 1s level's depth is set against its mean over eight O, or two atoms of that metal, drawn at random from the perfect cell, and the difference is added to the initial-state shift. A defect's cell is aligned with the perfect one on the levels of the half of the atoms that lie furthest from the defect. The atoms described are any hydroxyl's O, the nearest metal to any H on metal and, where electrons are trapped, the nearby metal or pair of metals whose spheres gain most s electrons in r²SCAN. Beside an H, those must also match the metals that hold the electrons in our DFT code. If that leaves no O or no metal, the most changed one is added, which is that within 4 Å whose 1s level the defect moves most, up or down. In, Ga and Zn count as bonded to O within 2.65, 2.35 and 2.5 Å, and to H within 2.45, 2.2 and 2.25, and H to O within 1.3.", "film's_making": "The film is modelled by 8 cubic, periodic and stoichiometric cells of 174 atoms, with no surface and no hydrogen of their own. A learned potential cooled each from a melt, at 10 K/ps from 1,900 to 700 K, at no pressure. r²SCAN relaxed the cells to zero pressure, though a cube keeps a shear stress of about 1 GPa, and aged them: it put a vacancy (neutral, and +2) or a proton at each O, or a hydride beside each metal atom, relaxed, undid that and relaxed again, and kept any form that was over 0.04 eV lower with no O–O or metal–metal bond. A wider search can still find lower ones. A sputtered or ALD film isn't made so, and its structure may differ.", "known_errors": "An initial-state shift can have the wrong sign beside a defect: in our first 450 or so defects, r²SCAN's hole added 0.4 to 1.0 eV at a hydroxyl, and took 0.3 to 1.0 eV from a metal with trapped electrons, 0.2 ± 0.1 from a hydride's metal and 0.1 ± 0.2 from an O beside a vacancy. Beside a charged defect that was alone, with no free carriers, the shifts would be roughly 0.2 eV higher for each positive charge and lower for each negative one, which can be 100% of them, and that isn't added. The few drawn atoms leave the zero of the shifts with a hole unsure by about 0.04 eV, or 8% of a shift of 0.5 eV. In five defects' cells, a cutoff of 600 eV or four k-points moved r²SCAN's shifts by at most 0.01 eV, or 2% of their mean size. Between gases, such shifts were within about 5% of those of PySCF with all electrons, though each metal had only two or three gases. No larger cell was tried, and no second code has repeated a film.", "lab_check": "Against hydroxyls' measured O 1s shifts in eight crystalline hydroxides and oxyhydroxides, r²SCAN's were 14% (0.16 eV) off on average, mostly too small, which passes our bar of 25%. LAK's and HSE06's were 12% off. In amorphous InGaZnO₄, ZnGa₂O₄ and ZnAl₂O₄, seven separations of O 1s from a metal's line, less the same in that metal's own oxide, were 92% (0.23 eV) off in r²SCAN, which misses that bar, though the sources themselves scatter by 0.1 to 0.3 eV. The shifts of metal–metal bonds in GaSe and InSe had the right sign and were 33% too small, but are too few for a test. No shift at a vacancy or a hydride was checked.", "series": "XPS shifts: oxygen vacancies in amorphous In–Ga–Zn oxide (In:Ga:Zn = 3:2:1)", "cell": {"name": "cell 4, site 122", "atoms_with_no_defect": "In36 Ga24 Zn12 O102", "side_Å": 13.03, "film's_density_g/cm³": 6.15}, "charge": "0", "metals_about_the_vacant_site_in_the_perfect_film": "In3Ga", "atoms_within_4_Å_of_the_defect_or_described_below,_by_their_numbers_in_this_cell,_xyz_in_Å": "the vacant site: 0.00 0.00 0.00; In 35: -0.29 1.06 -1.55; In 12: -1.40 -1.53 -0.53; In 19: -1.52 1.05 1.46; Ga 46: 2.00 -1.29 -0.13; O 139: 0.79 -1.99 -1.36; O 149: 1.43 -1.47 1.58; O 171: -2.20 -0.06 -2.02; O 99: -2.00 2.20 -0.32; O 145: -2.99 -0.31 0.41; O 131: 3.02 0.19 -0.43; O 147: 1.14 2.66 -1.04; O 80: -0.68 0.01 3.04; O 88: -1.01 -2.79 1.05; O 91: -0.21 2.49 2.03; O 126: 2.21 1.01 2.44; O 135: 1.47 0.55 -3.29; Ga 58: -3.42 1.08 -0.92; In 14: 2.80 1.62 -1.86; Ga 47: 2.48 -0.78 2.95; In 1: 0.90 3.77 0.96", "about_this_form": ["In r²SCAN this form's highest filled level lies over the conduction edge or within 0.3 eV of it, so in a larger cell the band may take its electrons."], "atoms": [{"line": "O 1s of atom 126", "is": "the most changed O within 4 Å", "neighbours_(and_how_many_O_each_metal_has)": "Ga at 1.81 Å (4 O), Ga at 1.88 Å (5 O), In at 2.10 Å (6 O)", "from_the_defect_Å": 3.44, "in_the_perfect_film": "Ga at 1.82 Å (4 O), Ga at 1.83 Å (4 O), In at 2.11 Å (6 O)", "moved_from_there_Å": 0.14, "initial-state_shift_in_r²SCAN_eV": -1.05, "of_which_the_change_from_the_perfect_film_eV": -0.46, "shift_with_the_hole_eV": {"r²SCAN": -0.8, "LAK": -0.84, "HSE06": -0.83}}, {"line": "In 3d of atom 35", "is": "a metal with a share of the trapped electrons", "neighbours": "O at 2.10, 2.20, 2.27, 2.40 and 2.53 Å; nearest metal In at 3.00 Å", "from_the_defect_Å": 1.9, "in_the_perfect_film": "O at 2.09, 2.12, 2.13, 2.16, 2.32 and 2.36 Å; nearest metal In at 3.12 Å", "moved_from_there_Å": 0.21, "s_electrons_gained_in_r²SCAN": 0.14, "initial-state_shift_in_r²SCAN_eV": 0.11, "of_which_the_change_from_the_perfect_film_eV": 0.17, "shift_with_the_hole_eV": {"r²SCAN": -0.74, "LAK": -0.77, "HSE06": -0.87}}], "other_atoms_within_4_Å": {"columns": "the atom (and its neighbours), its distance from the defect in Å, its initial-state shift in r²SCAN, and the change in that from the perfect film, in eV", "rows": ["In 12 (5 O, was 6 O) 2.14 0.08 0.29", "In 19 (5 O, was 6 O) 2.36 -0.50 0.18", "Ga 46 (4 O, was 5 O) 2.39 0.00 0.02", "O 139 (In2Ga2) 2.54 0.63 0.30", "O 149 (InGa2) 2.59 -0.35 -0.30", "O 171 (In3Ga) 2.99 -0.26 -0.19", "O 99 (In3Ga) 2.99 -0.03 -0.08", "O 145 (In3Ga) 3.03 0.12 -0.05", "O 131 (In2Ga) 3.05 -0.26 0.05", "O 147 (In4) 3.08 -0.15 -0.09", "O 80 (In2Ga) 3.12 -0.74 -0.11", "O 88 (In2Ga) 3.15 -0.57 0.06", "O 91 (In3) 3.22 -1.16 0.00", "O 135 (In3Ga) 3.65 0.11 -0.26", "Ga 58 (5 O) 3.70 -0.16 -0.20", "In 14 (5 O) 3.74 -0.22 -0.10", "Ga 47 (5 O, was 4 O) 3.93 -0.33 -0.15", "In 1 (5 O) 3.99 -0.40 -0.17"]}, "initial-state_shifts_in_r²SCAN_of_the_cell's_101_O": {"mean_change_from_the_perfect_film_of_the_12_within_4_Å_eV": -0.1, "greatest_eV": {"here": 0.88, "at_the_same_sites_in_the_perfect_film": 0.91}, "number_over_+0.8_eV": {"here": 1, "at_the_same_sites_in_the_perfect_film": 1}}, "mean_seconds_for_one_hole_on_16_vCPUs,_with_the_last_two_starting_from_r²SCAN's_orbitals": {"the start in PBEsol": 192, "r²SCAN": 336, "LAK": 591, "HSE06": 3036}, "run_times": ["r²SCAN ground state, with core levels and field gradients, in VASP, 2 runs (173 to 174 atoms): 548 to 935 s each on 16 vCPUs (AMD EPYC).", "single points with a core hole in r²SCAN, then LAK, then HSE06, in VASP, 2 runs (173 atoms): 2,827 to 5,490 s each on 16 vCPUs (AMD EPYC).", "LAK ground state, with core levels and field gradients, in VASP (173 atoms): 1,145 s on 16 vCPUs (AMD EPYC).", "HSE06 ground state, with core levels and field gradients, in VASP (173 atoms): 3,404 s on 16 vCPUs (Intel Xeon)."]}